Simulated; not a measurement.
{"formula": "Ba4AsSe2", "space_group": "Cmcm", "property": "band gap", "method": {"name": "HSE06, without phonons or spin–orbit coupling", "program": "dft", "known_error": "We have no test on such magnets, and in our tests on 44 magnetic insulators of 3d metals HSE06 missed the measured gap by 0.7 eV on average."}, "notes": ["HSE06's band edges were sought on its k-mesh, at points where the ground state's bands lie at or near their edges, and where its own levels pointed to a narrower gap. So a place that symmetry doesn't fix is usually taken from those bands, and is only rough.", "Coordinates of k are in the reciprocal axes of the conventional cell.", "The remaining notes are on the crystal's structure and ground state.", "r²SCAN+rVV10 can choose the wrong magnetic order, or give one to a crystal that really has none."], "structure": {"cell": {"a": 4.645, "b": 15.115, "c": 15.489}, "sites": [["Ba", "4a", 0, 0, 0], ["Ba", "4c", 0, 0.4573, 0.25], ["Ba", "8f", 0, 0.2766, 0.6294], ["As", "4c", 0, 0.1143, 0.25], ["Se", "8f", 0, 0.3643, 0.059]], "relaxed_in": "r²SCAN+rVV10", "starting_structure": "a calculated one from the Alexandria database"}, "values": {"band_gap_eV": 0.24, "gap_type": "indirect, but nearly direct", "valence_top_at": "near k = (0.11, 1, 0.5)", "conduction_bottom_at": "zone-boundary point k = (0, 1, 0.5)", "least_direct_gap_eV": 0.27, "least_direct_gap_at": "zone-boundary point k = (0, 1, 0.5)"}, "ground_state": {"method": "r²SCAN+rVV10", "program": "dft", "energy_above_hull_meV_per_atom": 68, "band_gap_eV": 0.11, "magnetic_order": "antiferromagnetic"}, "notes_on_the_results": {"notes": ["At their nearest, the two edges' k-points lie 0.15 Å⁻¹ apart.", "The remaining notes are on the crystal's structure and ground state.", "Each spin is spread over several atoms or lies between them. The spin density's absolute value adds up to 0.86 μB per formula unit, and the moments within atomic spheres, without their signs, to 0.16. The state that counts as parallel spins has a net moment of 0.98 μB per formula unit."]}, "run_times": {"this_property": ["HSE06 single point with band energies, 3 runs (14 atoms, 12 k-points, spin-polarised): from 2.1 min to 3.0 min (both of those: bands at 4 k-points) on 16 vCPUs (Intel Xeon), summing to 7.6 min."]}}